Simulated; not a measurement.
{"material": "C49-TiSi₂ on ZnO(10-10)", "family": "contacts to zinc oxide and gallium oxide", "design": {"semiconductor": "ZnO", "face": "(10-10)", "contact": "C49-TiSi2"}, "name": "C49-TiSi₂ on ZnO(10-10)", "semiconductor": "ZnO", "semiconductor_face": "(10-10)", "contact": "C49-TiSi2", "contact_structure": "C49", "contact_space_group": "Cmcm", "spin": "none, so any magnetic order is left out", "terminating_element": null, "segregated_element": null, "method": "Periodic cells of alternating semiconductor and contact, each with two interfaces and its own orientation of the contact, which takes the strain. The learned potential PET-MAD chose each cell's endings and arrangement. Our DFT code then relaxed all but the semiconductor's middle in r²SCAN (PAW, 480 eV). A barrier joins r²SCAN's Fermi level to the bulk's HSE06 band edges through the electrostatic potential in that middle, with spin–orbit coupling in the valence edge. It and the interface energy are means of the cell's two interfaces. The interface energy is against the bulk semiconductor and the strained contact, whose strain energy is the learned potential's, at the chemical potentials given, and against the pure element for any added atoms. A relaxation has settled once its forces are under 0.12 eV/Å and the next step promises under 0.03 eV, or once they are under 0.35 eV/Å and two steps have gained under 0.03 eV.", "check_against_measurements": {"summary": "This method failed its comparison with measurements on such contacts. Against published electron barriers of 28 contacts on ZnO and β-Ga₂O₃, it was 0.57 eV off (root mean square), and 0.28 eV too low on average. The difference between two contacts was 0.75 eV off, which is worse than the 0.25 eV of predicting none, as it makes barriers vary with the metal far more than measured ones do. Compounds and interface energies are unchecked. That comparison came before the search was made to favour stoichiometric faces, and a rerun of most of its cases was still worse than predicting none. The calculated gaps of ZnO and β-Ga₂O₃ are only 2.50 and 4.19 eV, against a measured 3.35 (as quoted in Allen's thesis, University of Canterbury, 2008) and 4.88 (as quoted by Mock et al., Physical Review B 96, 245205, 2017), so hole barriers are probably too low. So these values are this method's, and aren't known to be a real contact's.", "properties": {}}, "notes": ["every interface is clean and at 0 K; the search lets the outer 3 to 4 Å of each crystal mix, which for a reactive metal can take up most or all of the contact, as that may be only 11 Å thick", "the search is short and can miss the lowest arrangement, and the barriers have no image lowering or band bending", "the k-mesh is shifted to leave out the zone's centre, so states at a band's very edge aren't sampled; a negative barrier means that the Fermi level lies in the band, and its size is rough", "VASP supplied the band edges' small steps from the k-mesh to the true extrema, and the spin–orbit shift"], "caution": "Some of these results are doubtful; see the notes after them.", "electron_barrier_eV": -0.37, "hole_barrier_eV": 2.86, "hse06_band_gap_eV": 2.5, "interface_energy_J_per_m2": -1.33, "values_are": "means over the cells", "cells_without_a_result": 0, "barrier_standard_error_eV": 0.32, "barrier_standard_error_is": "from the difference between a cell's two interfaces", "chemical_potentials_against_the_elements_eV": {"Zn": -1.64, "O": -1.64, "Ti": -0.83, "Si": -0.41}, "cells": [{"contact_face": "(010)", "contact_strains_percent": [4.2, -3.2], "area_angstrom2": 50.8, "formula": "O48Si32Ti20Zn41", "electron_barrier_eV": -0.37, "hole_barrier_eV": 2.86, "interface_energy_J_per_m2": -1.33, "rough_electron_barriers_at_the_semiconductors_upper_and_lower_faces_from_the_field_in_its_middle_eV": [-0.69, -0.04], "k_mesh": [6, 4, 1], "largest_force_eV_per_angstrom": 0.11, "relaxation_settled": true, "thickest_mixed_layer_angstrom": 1.9, "contact_atoms": 52, "contact_atoms_over_3.6_angstrom_from_the_semiconductors": 33, "structure_from_the_learned_potential": {"lattice_angstrom": [[0.0, 5.226, 0.0], [-9.716, 0.0, 0.0], [-3.697, 0.868, 36.212]], "species": ["Si", "Si", "Si", "Si", "Si", "Si", "Si", "Si", "Ti", "Ti", "Ti", "Ti", "O", "O", "O", "O", "O", "Zn", "Zn", "Zn", "Zn", "O", "O", "Zn", "O", "O", "O", "O", "Zn", "Zn", "Zn", "Zn", "O", "Zn", "O", "Zn", "O", "Zn", "O", "Zn", "O", "Zn", "O", "Zn", "O", "Zn", "O", "Zn", "O", "Zn", "O", "Zn", "O", "Zn", "O", "Zn", "O", "Zn", "O", "Zn", "O", "Zn", "O", "Zn", "O", "Zn", "O", "Zn", "O", "Zn", "O", "Zn", "O", "Zn", "O", "Zn", "O", "Zn", "O", "Zn", "Zn", "O", "Zn", "O", "O", "O", "Zn", "Zn", "Zn", "O", "O", "Zn", "O", "O", "Ti", "O", "Zn", "O", "O", "O", "Zn", "Ti", "O", "Ti", "Ti", "Si", "Si", "Si", "Si", "Si", "Si", "Si", "Si", "Ti", "Ti", "Ti", "Ti", "Si", "Si", "Si", "Si", "Si", "Si", "Si", "Si", "Ti", "Ti", "Ti", "Ti", "Si", "Si", "Si", "Si", "Si", "Si", "Si", "Si", "Ti", "Ti", "Ti", "Ti"], "cartesian_positions_angstrom": [[-7.703, 3.373, -12.75], [-5.256, 3.37, -12.74], [-0.416, 0.885, -12.719], [-2.825, 0.884, -12.715], [-2.831, 3.525, -12.586], [-0.414, 3.524, -12.581], [-5.252, 0.781, -12.557], [-7.707, 0.782, -12.552], [-3.908, 2.094, -10.644], [-9.052, 2.098, -10.645], [-1.622, 5.119, -10.591], [-6.476, 4.43, -10.57], [-7.861, 3.287, -9.82], [-5.093, 3.29, -9.815], [-0.193, 0.72, -9.558], [-3.054, 0.717, -9.558], [-6.477, 0.462, -9.226], [-1.617, 2.953, -8.991], [-6.478, 2.279, -8.798], [-3.228, 5.205, -7.599], [-0.014, 5.204, -7.597], [-3.108, 3.232, -7.526], [-0.132, 3.232, -7.525], [-6.479, 5.099, -7.292], [-6.478, 3.168, -7.145], [-1.621, 0.611, -6.61], [-8.162, 0.604, -6.597], [-4.795, 0.603, -6.596], [-4.684, 2.592, -6.508], [-8.271, 2.592, -6.508], [-1.621, 2.564, -6.385], [-4.848, 0.006, -4.663], [-4.838, 3.252, -4.67], [-1.62, 0.028, -4.687], [-1.619, 3.28, -4.618], [-8.107, 0.005, -4.664], [-8.117, 3.252, -4.67], [-6.478, 2.62, -3.74], [-6.478, 0.64, -3.74], [-3.239, 2.62, -3.74], [-3.239, 0.64, -3.74], [0.0, 2.62, -3.74], [0.0, 0.64, -3.74], [-3.239, 0.008, -1.87], [-3.239, 3.253, -1.87], [0.0, 0.008, -1.87], [0.0, 3.253, -1.87], [-6.478, 0.008, -1.87], [-6.478, 3.253, -1.87], [-4.858, 2.62, -0.935], [-4.858, 0.64, -0.935], [-1.619, 2.62, -0.935], [-1.619, 0.64, -0.935], [-8.097, 2.62, -0.935], [-8.097, 0.64, -0.935], [-1.619, 0.008, 0.935], [-1.619, 3.253, 0.935], [-8.097, 0.008, 0.935], [-8.097, 3.253, 0.935], [-4.858, 0.008, 0.935], [-4.858, 3.253, 0.935], [-3.239, 2.62, 1.87], [-3.239, 0.64, 1.87], [0.0, 2.62, 1.87], [0.0, 0.64, 1.87], [-6.478, 2.62, 1.87], [-6.478, 0.64, 1.87], [0.0, 0.008, 3.74], [0.0, 3.253, 3.74], [-6.478, 0.008, 3.74], [-6.478, 3.253, 3.74], [-3.239, 0.008, 3.74], [-3.239, 3.253, 3.74], [-1.625, 2.611, 4.62], [-1.639, 0.639, 4.667], [-8.093, 2.609, 4.6], [-8.084, 0.642, 4.653], [-4.854, 2.608, 4.66], [-4.854, 0.616, 4.774], [-8.048, 5.201, 6.464], [-1.738, 5.185, 6.477], [-8.058, 3.232, 6.498], [-4.804, 5.193, 6.628], [-1.68, 3.217, 6.548], [-4.8, 3.21, 6.601], [-0.037, 0.6, 7.201], [-9.706, 2.545, 7.268], [-6.482, 2.602, 7.424], [-3.212, 2.508, 7.479], [-6.473, 0.612, 7.568], [-3.205, 0.57, 7.703], [-0.103, 5.128, 8.981], [-0.04, 3.284, 9.11], [-6.347, 3.514, 9.167], [-6.625, 0.07, 9.466], [-8.257, 1.022, 9.611], [-3.048, 0.107, 9.665], [-3.198, 3.372, 10.066], [-4.993, 0.748, 10.089], [-1.279, 0.925, 10.148], [-5.057, 2.756, 10.36], [-9.566, 2.091, 10.426], [-7.059, 5.009, 11.384], [-2.954, 3.195, 12.001], [-5.3, 0.367, 12.178], [-7.803, 3.694, 12.214], [-2.735, 0.541, 12.611], [-0.426, 3.128, 12.679], [-5.456, 2.926, 12.741], [-8.915, 1.573, 13.908], [-1.697, 4.385, 14.207], [-4.078, 1.681, 14.226], [-6.59, 4.388, 14.272], [-4.132, 4.285, 14.802], [-8.976, 4.274, 14.807], [-1.629, 1.726, 14.807], [-6.551, 1.718, 14.842], [-7.752, 2.992, 16.796], [-5.317, 0.385, 16.786], [-2.89, 3.014, 16.778], [-0.457, 0.401, 16.788], [-7.752, 0.381, 16.81], [-5.32, 2.994, 16.816], [-2.885, 0.398, 16.787], [-0.456, 3.0, 16.81], [-6.534, 4.314, 18.777], [-4.102, 1.691, 18.772], [-1.682, 4.308, 18.774], [-8.967, 1.686, 18.786], [-8.966, 4.294, 19.379], [-6.537, 1.708, 19.374], [-4.105, 4.309, 19.396], [-1.679, 1.691, 19.394], [-7.747, 3.003, 20.976], [-5.318, 0.426, 20.954], [-2.892, 3.002, 20.98], [-0.469, 0.344, 20.963], [-0.46, 2.922, 21.568], [-7.755, 0.395, 21.573], [-5.322, 3.07, 21.576], [-2.89, 0.395, 21.572]]}, "structure_relaxed_in_r2scan": {"lattice_angstrom": [[0.0, 5.226, 0.0], [-9.716, 0.0, 0.0], [-3.696, 0.829, 36.252]], "species": ["Si", "Si", "Si", "Si", "Si", "Si", "Si", "Si", "Ti", "Ti", "Ti", "Ti", "O", "O", "O", "O", "O", "Zn", "Zn", "Zn", "Zn", "O", "O", "Zn", "O", "O", "O", "O", "Zn", "Zn", "Zn", "Zn", "O", "Zn", "O", "Zn", "O", "Zn", "O", "Zn", "O", "Zn", "O", "Zn", "O", "Zn", "O", "Zn", "O", "Zn", "O", "Zn", "O", "Zn", "O", "Zn", "O", "Zn", "O", "Zn", "O", "Zn", "O", "Zn", "O", "Zn", "O", "Zn", "O", "Zn", "O", "Zn", "O", "Zn", "O", "Zn", "O", "Zn", "O", "Zn", "Zn", "O", "Zn", "O", "O", "O", "Zn", "Zn", "Zn", "O", "O", "Zn", "O", "O", "Ti", "O", "Zn", "O", "O", "O", "Zn", "Ti", "O", "Ti", "Ti", "Si", "Si", "Si", "Si", "Si", "Si", "Si", "Si", "Ti", "Ti", "Ti", "Ti", "Si", "Si", "Si", "Si", "Si", "Si", "Si", "Si", "Ti", "Ti", "Ti", "Ti", "Si", "Si", "Si", "Si", "Si", "Si", "Si", "Si", "Ti", "Ti", "Ti", "Ti"], "cartesian_positions_angstrom": [[-7.702, 3.434, -12.753], [-5.252, 3.443, -12.752], [-0.416, 0.871, -12.718], [-2.825, 0.877, -12.72], [-2.832, 3.49, -12.582], [-0.407, 3.493, -12.584], [-5.257, 0.823, -12.55], [-7.696, 0.81, -12.55], [-3.889, 2.097, -10.612], [-9.061, 2.094, -10.621], [-1.613, 5.084, -10.616], [-6.484, 4.38, -10.555], [-7.849, 3.236, -9.787], [-5.116, 3.233, -9.795], [-0.222, 0.781, -9.542], [-3.017, 0.779, -9.542], [-6.483, 0.425, -9.223], [-1.617, 2.944, -8.998], [-6.48, 2.231, -8.77], [-3.22, 5.212, -7.638], [-0.021, 5.212, -7.636], [-3.102, 3.241, -7.52], [-0.139, 3.241, -7.517], [-6.478, 5.086, -7.301], [-6.478, 3.159, -7.129], [-1.621, 0.619, -6.61], [-8.165, 0.603, -6.6], [-4.792, 0.603, -6.601], [-4.677, 2.596, -6.517], [-8.28, 2.596, -6.516], [-1.621, 2.571, -6.385], [-4.846, 0.006, -4.677], [-4.837, 3.252, -4.667], [-1.62, 0.028, -4.704], [-1.62, 3.282, -4.608], [-8.109, 0.006, -4.676], [-8.118, 3.253, -4.666], [-6.478, 2.62, -3.74], [-6.478, 0.64, -3.74], [-3.239, 2.62, -3.74], [-3.239, 0.64, -3.74], [0.0, 2.62, -3.74], [0.0, 0.64, -3.74], [-3.239, 0.008, -1.87], [-3.239, 3.253, -1.87], [0.0, 0.008, -1.87], [0.0, 3.253, -1.87], [-6.478, 0.008, -1.87], [-6.478, 3.253, -1.87], [-4.858, 2.62, -0.935], [-4.858, 0.64, -0.935], [-1.619, 2.62, -0.935], [-1.619, 0.64, -0.935], [-8.097, 2.62, -0.935], [-8.097, 0.64, -0.935], [-1.619, 0.008, 0.935], [-1.619, 3.253, 0.935], [-8.097, 0.008, 0.935], [-8.097, 3.253, 0.935], [-4.858, 0.008, 0.935], [-4.858, 3.253, 0.935], [-3.239, 2.62, 1.87], [-3.239, 0.64, 1.87], [0.0, 2.62, 1.87], [0.0, 0.64, 1.87], [-6.478, 2.62, 1.87], [-6.478, 0.64, 1.87], [0.0, 0.008, 3.74], [0.0, 3.253, 3.74], [-6.478, 0.008, 3.74], [-6.478, 3.253, 3.74], [-3.239, 0.008, 3.74], [-3.239, 3.253, 3.74], [-1.63, 2.614, 4.639], [-1.639, 0.643, 4.656], [-8.092, 2.612, 4.61], [-8.083, 0.646, 4.645], [-4.85, 2.614, 4.682], [-4.853, 0.621, 4.767], [-8.051, 5.212, 6.464], [-1.756, 5.194, 6.476], [-8.065, 3.243, 6.498], [-4.791, 5.203, 6.631], [-1.696, 3.225, 6.553], [-4.791, 3.217, 6.619], [-0.047, 0.606, 7.185], [-9.718, 2.549, 7.265], [-6.483, 2.611, 7.422], [-3.208, 2.532, 7.548], [-6.468, 0.626, 7.552], [-3.206, 0.585, 7.72], [-0.114, 5.116, 8.965], [-0.067, 3.278, 9.109], [-6.376, 3.539, 9.161], [-6.62, 0.094, 9.452], [-8.27, 1.027, 9.525], [-3.052, 0.111, 9.69], [-3.206, 3.373, 10.055], [-5.005, 0.786, 10.078], [-1.259, 0.91, 10.168], [-5.068, 2.799, 10.372], [-9.556, 2.078, 10.413], [-7.096, 5.09, 11.344], [-2.984, 3.16, 12.025], [-5.296, 0.354, 12.165], [-7.78, 3.769, 12.192], [-2.772, 0.521, 12.632], [-0.367, 3.103, 12.677], [-5.486, 2.902, 12.765], [-8.877, 1.59, 13.991], [-1.68, 4.351, 14.143], [-4.07, 1.686, 14.231], [-6.596, 4.384, 14.217], [-4.133, 4.267, 14.833], [-8.974, 4.254, 14.834], [-1.615, 1.708, 14.827], [-6.51, 1.71, 14.9], [-7.75, 2.986, 16.807], [-5.316, 0.367, 16.817], [-2.882, 2.999, 16.797], [-0.451, 0.397, 16.804], [-7.746, 0.376, 16.812], [-5.317, 2.996, 16.838], [-2.879, 0.38, 16.8], [-0.448, 2.989, 16.809], [-6.53, 4.297, 18.818], [-4.098, 1.688, 18.812], [-1.674, 4.307, 18.808], [-8.961, 1.688, 18.819], [-8.96, 4.301, 19.393], [-6.53, 1.688, 19.397], [-4.102, 4.307, 19.399], [-1.67, 1.688, 19.4], [-7.743, 3.002, 20.98], [-5.316, 0.392, 20.989], [-2.887, 2.998, 20.979], [-0.458, 0.366, 20.987], [-0.457, 2.969, 21.583], [-7.746, 0.39, 21.588], [-5.314, 3.026, 21.598], [-2.886, 0.388, 21.582]]}}], "notes_on_the_results": {"known_limit": "This design's search didn't favour stoichiometric faces.", "notes": ["in cell 1 one or more of the contact's atoms have at least four O neighbours, as in their oxide, which the mixed layer's thickness can miss; the barrier is that of this reacted interface", "in cell 1 the two interfaces together hold much more O than the semiconductor's formula gives, as the search could add and remove atoms; a real contact with less O to draw on could have another barrier", "the chemical potentials given are in the middle of the range that the two crystals allow; the search could add or remove atoms at those, as if from a reservoir, and the interface energy includes what that gained; had the two crystals been their only source, with pure elements left over, the same cells would give about 1.0 J/m², or less if those elements reacted in turn", "at electron barriers under 0.37 eV the Fermi level is inside r²SCAN's own conduction band, whose electrons may hold the barrier up", "in its cell the two crystals have mixed, so the interface isn't abrupt: the barrier there is that of the mixed layer found, and not of the contact's own crystal and face, and the interface energy includes the heat of that reaction, as far as this thin cell and short search let it go"]}, "run_times": ["structure search with the learned potential PET-MAD, 2 runs (141 to 204 atoms): 939 to 997 s each on 16 vCPUs (AMD EPYC).", "r²SCAN relaxation in our DFT code (141 atoms): 93 s on 16 vCPUs (AMD EPYC).", "r²SCAN single point in our DFT code (141 atoms): 359 s on 16 vCPUs (AMD EPYC)."]}